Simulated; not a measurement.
{"formula": "CrIr4CuGa2", "space_group": "P4/mmm", "property": "magnetic moments under pressure", "method": {"name": "r²SCAN, from cells of slightly less and more volume with the shape and atoms relaxed, at 0 K", "program": "dft", "known_error": "In our tests of r²SCAN on three strongly magnetic metals, the net moment's fall with pressure was within 12% of the measured one in two of them, but three times too small in YFe₂, and in 29 crystals whose d ln m/d ln V was 1 or more, another meta-GGA found no magnetic order in half, and typically differed by a factor of two in the rest."}, "notes": ["The values leave out spin–orbit coupling.", "The remaining notes are on the crystal's structure and ground state.", "r²SCAN puts the magnetic metals Cr, Fe and Co too low in energy beside many of their compounds, so one that has been made can seem unstable, most of all where that element is among its competing phases.", "r²SCAN can give a metal moments that are too large, or that the real one lacks, and can choose the wrong order."], "values": {"log_moment_slope_with_log_volume": 0.98, "hydrostatic_bulk_modulus_GPa": 255}, "structure": {"cell": {"a": 4.234, "c": 6.02}, "sites": [["Cr", "1a", 0, 0, 0], ["Ir", "4i", 0, 0.5, 0.2489], ["Cu", "1d", 0.5, 0.5, 0.5], ["Ga", "1b", 0, 0, 0.5], ["Ga", "1c", 0.5, 0.5, 0]], "relaxed_in": "r²SCAN", "starting_structure": "a calculated one from the Open Quantum Materials Database"}, "ground_state": {"method": "r²SCAN", "program": "dft", "energy_above_hull_meV_per_atom": 16, "magnetic_order": "antiferromagnetic"}, "notes_on_the_results": {"notes": ["With 2% less and more volume (steps of 0.02 in ln V), and the shape and atoms relaxed, in the same magnetic order, the pressure changes by +5.34 and −4.84 GPa, which is a bulk modulus of 255 GPa. Each 1% of volume changes a by 0.33% and c by 0.34%.", "The integral of the spin density's size, which is 0.38 μB per atom, changes by −1.91% when squeezed and by +1.99% when stretched, so d ln m/d ln V is 0.98."]}, "run_times": {"this_property": ["r²SCAN relaxation in a fixed cell, 8 runs (16 atoms, 384 k-points, spin-polarised): from 23 s (2 steps) to 1.8 min (3 steps) on 16 vCPUs, summing to 8.2 min."]}}